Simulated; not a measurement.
{"formula": "SrMg2As2", "space_group": "P-3m1", "property": "point defect", "of": {"defect": "Sr vacancy"}, "method": {"name": "HSE06 supercell at one k-point, with the atoms held where r²SCAN+rVV10 left them after a search in PBEsol, and corrected for its size", "program": "VASP 6.6.1, with our DFT code for the band gap and the permittivities, and pydefect 0.10.1 for the correction"}, "notes": ["Charges from +2 to −2 were calculated, in a supercell of 50 atoms whose images lie 10.6 Å apart. There, at one mean-value k-point, away from Γ, VASP relaxed 16 defect structures with PBEsol, and then, with r²SCAN+rVV10, the best at each charge that the defect held. A relaxation stops, often at its first step in the second functional, once it is predicted to gain under 4 meV more in the first or 8 meV in the second, and that gain is counted. One that runs out of steps may have up to 50 meV left. The size correction (after Kumagai and Oba) uses a static permittivity of 12.4 to 14.2 by axis.", "At a charge of 0 or above, the vacancy's holes can bond the anions around it in many ways. So further starting structures brought those anions together, or moved one towards the empty site. The most promising new structures, if any, were also relaxed in r²SCAN+rVV10, and count where it finds them clearly lower. A still lower one isn't ruled out.", "A shallow level's depth isn't the hybrid's own, since the model takes its mass and permittivity from the study in r²SCAN.", "The remaining notes are on the crystal's structure and ground state.", "The gap in r²SCAN+rVV10 is typically 20 to 30% too narrow, by our tests."], "caution": "Some of these results are doubtful; see the notes after them.", "structure": {"cell": {"a": 4.401, "c": 7.385}, "sites": [["Sr", "1a", 0, 0, 0], ["Mg", "2d", "1/3", "2/3", 0.3715], ["As", "2d", "1/3", "2/3", 0.738]], "relaxed_in": "r²SCAN+rVV10", "starting_structure": "a calculated one from the Materials Project"}, "values": {"host_band_gap_eV": 1.95, "stable_charges": [0, -1, -2], "transition_levels": [{"charges": "0/-1", "above_valence_band_eV": 0.05, "below_conduction_band_eV": 1.9, "kind": "shallow acceptor"}, {"charges": "-1/-2", "above_valence_band_eV": 0.2, "below_conduction_band_eV": 1.75, "kind": "shallow acceptor"}]}, "ground_state": {"method": "r²SCAN+rVV10", "program": "our DFT code", "energy_above_hull_meV_per_atom": 0, "magnetic_order": "none"}, "notes_on_the_results": {"notes": ["VASP then ran HSE06 on three of the defect's structures and on the perfect cell, with the atoms held. Those are the states that were stable in r²SCAN or might become so, and the hybrid hasn't tested any other charge. The valence-band top is the perfect cell's highest level, moved by r²SCAN's step from its k-point to the true top, and the gap of 2.0 eV is HSE06's by our DFT code.", "As the Fermi level rises through the gap, the defect's charge goes from 0 to −1, then −2. (0/−1) is shallow: no deeper state of its hole was found, and a hydrogen-like model with a calculated band mass of 0.62 free-electron masses binds it by roughly 0.05 eV. (−1/−2) is shallow: no deeper state of its hole was found, and a hydrogen-like model with a calculated band mass of 0.62 free-electron masses binds it by roughly 0.2 eV. No positive state was found to be stable in the gap (though +2 misses by only 0.11 eV).", "Counting from the valence-band top, the study from r²SCAN+rVV10's energies, in the same gap, has (0/−1) shallow, about 0.05 eV from the valence-band top by a hydrogen-like model; (−1/−2) shallow, about 0.2 eV from the valence-band top by a hydrogen-like model.", "At a charge of −2, its 6 nearest As (at first 3.19 Å away) move about 0.1 Å outwards, and its 6 nearest Mg (at first 3.74 Å away) move about 0.1 Å inwards.", "In HSE06 some of the charge is in a band at a charge of −1, so that state is left out.", "These further numbers aren't settled. A state at a charge of −1 isn't counted, since some of the charge is in a band. If it is counted, then by HSE06's own states, at +2, −1 and −2, (−1/−2) lies 0.36 eV above the valence-band top. The energy of so spread a hole depends on the cell. At its one k-point, the perfect crystal's highest filled level lies 0.13 eV below the valence-band top, and the hole gains up to 0.11 eV by exchange with itself."], "on_the_method": {"known_error": "This sort of defect wasn't checked systematically, but donors' levels deeper than 0.1 eV were 0.3 eV from measured ones on average, and anion vacancies' 0.5 eV."}}, "run_times": {"this_property": ["Our DFT code, r²SCAN single point, 2 runs (5 atoms): 6 s (75 k-points) and 7 s (375 k-points) on 4 vCPUs (AMD EPYC).", "Our DFT code, r²SCAN single point with band energies, 2 runs (5 atoms, 75 k-points): 7 s (bands at 25 k-points) and 9 s (bands at 69 k-points) on 4 vCPUs (AMD EPYC).", "Our DFT code, HSE06 single point with band energies (5 atoms, 75 k-points, bands at 4 k-points): 20 s on 16 vCPUs (AMD EPYC).", "Our DFT code, r²SCAN single point with band energies (5 atoms, 196 k-points, bands at 4 k-points): 6 s on 4 vCPUs (AMD EPYC).", "Our DFT code, r²SCAN DFPT Γ-point phonons, permittivity and Born charges with their ground state (5 atoms, 144 k-points, 320-point k-mesh for the density and further k-points of its own for the field's response): 20 s on 16 vCPUs (AMD EPYC).", "pydefect, finite-size charge corrections, 18 runs: 2 to 3 s each on 4 vCPUs, summing to 45 s.", "Its runs, timed or not, include those on the perfect crystal, and the semilocal search for the defect's structures."]}}